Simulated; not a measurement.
{"formula": "Ca2Ta2VO8", "space_group": "C2/c", "property": "magnetocrystalline anisotropy and orbital moments", "method": {"name": "r²SCAN with spin–orbit coupling, in the projected form, by second variation", "program": "dft", "known_error": "On insulators with first-row d³ or high-spin d⁵ ions in our tests, it missed the measured anisotropy by up to 0.35 meV per magnetic atom. On eight of those in the DFT code, second variation missed by up to 0.13 meV, which was half of that crystal's measured value, and gave the wrong sign for one with a tiny anisotropy. r²SCAN has no unique form for spins that can tilt. On 60 random magnets with small cells, in the DFT code but with older PAW data and coarser k-meshes, the spin–orbit part in its multicollinear form, which we trust less, differed from the projected form's by a median of 21%, and had the other sign for 6. In the projected form, second variation came within 10% of self-consistent runs for 56 of the 58 of those that had both."}, "notes": ["Spin–orbit coupling is added to the collinear state by second variation. In r²SCAN the spin moments within atomic spheres are V ±2.19 μB. This calculation leaves out the U, so its moments and gap differ from the ground state's. Without spin–orbit coupling, and on a rough k-mesh, the gap is about 1.5 eV.", "With so heavy an element, second variation can be a third off a self-consistent result.", "The anisotropy is for 0 K, and includes the dipolar energy. We haven't tested the orbital moments against measurements.", "The remaining notes are on the crystal's structure and ground state.", "In our tests on oxides, the gap in r²SCAN with a U missed measured ones by 0.5 eV on average, and was about as often too wide as too narrow.", "r²SCAN+U can choose the wrong magnetic order, or give one to a crystal that really has none."], "caution": "Some of these results are doubtful; see the notes after them.", "values": {"anisotropy_constant_MJ_per_m3": 0.085, "anisotropy_energy_meV_per_magnetic_atom": 0.085, "easy_axis": "[−0.38 0 1]", "hard_axis": "[0.23 0 1]", "direction_is_clear_of_the_known_error": false, "orbital_moments_μB": {"spins along [−0.38 0 1]": {"V": -0.048}, "spins along b": {"V": -0.03}}}, "structure": {"cell": {"a": 18.749, "b": 6.277, "c": 5.441, "beta": 90.88}, "sites": [["Ca", "8f", 0.2079, 0.1807, 0.2454], ["Ta", "8f", 0.1114, 0.3504, 0.7615], ["V", "4e", 0, 0.1267, 0.25], ["O", "8f", 0.0575, 0.1473, 0.5918], ["O", "8f", 0.0694, 0.3732, 0.0968], ["O", "8f", 0.1816, 0.4419, 0.5047], ["O", "8f", 0.1845, 0.1514, 0.8457]], "relaxed_in": "r²SCAN+U (U = 1 eV on V)", "starting_structure": "a calculated one from the Materials Project"}, "ground_state": {"method": "r²SCAN+U", "program": "dft", "energy_above_hull_meV_per_atom": 95, "magnetic_order": "antiferromagnetic"}, "notes_on_the_results": {"notes": ["In the calculated order, spins are opposed in all of the V–V pairs at 3.15 Å. The real crystal's pattern can be another.", "The easiest direction comes out as [−0.38 0 1]. Spins along b cost 0.085 meV per magnetic atom more, and along [0.23 0 1], the hardest, 0.203. The barrier between the first two is K = 0.085 MJ/m³. In our tests on insulators semilocal functionals have missed by as much as this K, so which direction is easiest is in some doubt.", "In meV per magnetic atom, the energy along b less that along [−0.38 0 1] is made of +0.083 from spin–orbit coupling in second variation and +0.002 from the dipolar fields between the atoms (without a sample's shape). Half the change in each element's spin–orbit energy is Ca +0.000, Ta +0.010, V +0.073, O −0.001. That splits what two elements cause together equally between them, and would add up to the first part if second order were exact.", "Orbital moments are means over a site's atoms, projected on orthogonalised (Löwdin) atomic orbitals, in second variation, and positive where parallel to the atom's spin.", "The dipolar part is summed over the spin density of the run without spin–orbit coupling. It leaves out each atom's field on itself, taking an atom to be all the points that lie nearest to it. With touching spheres as the atoms, it would be +0.006 meV per magnetic atom, in place of +0.002.", "In its projected form, r²SCAN sees the spin density only along the direction that is being tested, so a tilt of the spins away from that direction has no exchange field.", "The finest k-mesh has 288 points, with a smearing of 0.05 eV. The directions are compared by their free energies at that smearing. The PAW data and the cutoff, of 594 eV, are the defaults of the DFT code.", "The remaining notes are on the crystal's structure and ground state.", "The lowest calculated mixture of competing phases rests on the fitted energy of V, with which that metal's compounds are usually off by 0.1 eV for each of its atoms, and seldom by over 0.3. Alloys and other metal-rich compounds of V are left out in r²SCAN+U, and one of them might lower the mixture."]}, "run_times": {"this_property": ["r²SCAN single point (26 atoms, 36 k-points, spin-polarised): 81 s on 4 vCPUs (Intel Xeon).", "NumPy and SciPy, dipolar sum over the spin density: 31 s on 4 vCPUs (Intel Xeon).", "r²SCAN single point with force-theorem magnetic anisotropy, continued from the converged state, 2 runs (26 atoms, 36 k-points, spin-polarised): 3.1 min and 14 min (288-point k-mesh for the non-self-consistent bands) on 4 vCPUs (Intel Xeon).", "Together these used 77 vCPU-minutes."]}}